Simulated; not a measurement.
{"formula": "Ag2HgGeS4", "space_group": "Pc", "property": "point defect", "of": {"defect": "Al on Ge's site"}, "method": {"name": "r²SCAN supercell at one k-point, searched from several starting structures in PBEsol, corrected for its size, and set against HSE06's band edges", "program": "VASP 6.6.1, with our DFT code for the band edges and the permittivity, and pydefect 0.10.1 for the correction", "known_error": "Twenty-four acceptors' levels were 0.26 eV from measured ones on average, and mostly too deep; formation energies were 0.5 eV off for Schottky and Frenkel pairs, nearly all in halides, and a like calculation of neutral oxygen vacancies was 0.8 eV off."}, "notes": ["Charges from +1 to −1 were calculated, in a supercell of 48 atoms whose images lie 9.6 Å apart. There, at one mean-value k-point, away from Γ, VASP relaxed eight defect structures with PBEsol, and then, with r²SCAN, the best at each charge that the defect held. A relaxation stops, often at its first step in the second functional, once it is predicted to gain under 4 meV more in the first or 8 meV in the second, and that gain is counted. One that runs out of steps may have up to 50 meV left. The size correction (after Kumagai and Oba) uses a static permittivity of 12.0 to 13.4 by axis.", "Only the nearest neighbours are listed, so longer bonds may be left out.", "The remaining notes are on the crystal's structure and ground state.", "r²SCAN puts Cu's and Ag's filled d levels too high, so such a compound's gap is typically 0.6 to 1.1 eV too narrow, and can close."], "values": {"host_band_gap_eV": 1.54, "stable_charges": [0, -1], "transition_levels": [{"charges": "0/-1", "above_valence_band_eV": 0.06, "below_conduction_band_eV": 1.48, "kind": "shallow acceptor"}], "formation_energy_with_fermi_level_at_valence_band_top_eV": {"+1": 1.22, "0": 1.13, "-1": 1.19}, "formation_energy_with_fermi_level_in_mid_gap_eV": 0.42, "growth_for_these_energies": {"favours_the_defect": "most", "chemical_potentials_from_elements_at_0_K_eV": {"Al": -3.41, "Ge": -1.43}, "in_equilibrium_with": ["elemental S", "solid HgS from the Materials Project", "solid AgAlS₂ from the Materials Project", "solid Ag₈GeS₆ from the Materials Project"]}}, "structure": {"cell": {"a": 6.661, "b": 6.928, "c": 10.405, "beta": 129.46}, "sites": [["Ag", "2a", 0, 0.1512, 0], ["Ag", "2a", 0.2283, 0.317, 0.7537], ["Hg", "2a", 0.7211, 0.3116, 0.2383], ["Ge", "2a", 0.491, 0.1822, 0.4975], ["S", "2a", 0.1596, 0.1835, 0.5001], ["S", "2a", 0.3676, 0.3322, 0.267], ["S", "2a", 0.6081, 0.1179, 0.9922], ["S", "2a", 0.8278, 0.3295, 0.7285]], "relaxed_in": "r²SCAN", "starting_structure": "a calculated one from the Materials Project"}, "ground_state": {"method": "r²SCAN", "program": "our DFT code", "energy_above_hull_meV_per_atom": 0, "magnetic_order": "none"}, "notes_on_the_results": {"notes": ["Aligned by the mean electrostatic potential, HSE06's valence-band top lies 0.44 eV below r²SCAN's, and its conduction-band bottom 0.23 eV above r²SCAN's, whose gap is 0.86 eV with the supercell's settings. These values leave out spin–orbit coupling, which narrows the ground state's gap by 0.02 eV. Unless it is said below, a deep level stays put while those edges move, so its depth changes by that edge's shift.", "The level (0/−1) is shallow: no deeper state of its hole was found by a search that began in PBEsol, and a hydrogen-like model with a calculated band mass of 0.66 free-electron masses binds it by roughly 0.055 eV. No positive state was found to be stable in the gap (though the crossing (+1/−1) lies only 0.02 eV inside the valence band).", "At a charge of −1, it has 4 S at 2.24 Å, where Ge had 4 S at 2.23 Å.", "At a charge of +1 it or the atoms near it can rearrange, but the best such structure that was found misses being stable by 0.09 eV where it comes nearest: it has 4 S at 2.18 to 2.32 Å, where Ge had 4 S at 2.23 Å, and lies 0.4 Å off the site, and one S atom has moved 1.2 Å off its site.", "With the Fermi level less than 0.35 eV below the conduction-band bottom its energy is below zero, so it would form until it had pushed the Fermi level back."]}, "run_times": {"this_property": ["Our DFT code, HSE06 single point with band energies (16 atoms, 54 k-points, bands at 1 k-point): 2.2 min on 32 vCPUs (AMD EPYC).", "Our DFT code, r²SCAN single point with band energies (16 atoms, 54 k-points, bands at 4 k-points): 20 s on 4 vCPUs (AMD EPYC 9R45).", "Our DFT code, r²SCAN DFPT Γ-point phonons, permittivity and Born charges with their ground state (16 atoms, 72 k-points, 294-point k-mesh for the density and further k-points of its own for the field's response): 9.4 min on 16 vCPUs (Intel Xeon).", "pydefect, finite-size charge corrections, 7 runs: 2 s each on 4 vCPUs (AMD EPYC), summing to 14 s.", "Its runs, timed or not, include those on the perfect crystal, and any on an element, but not those behind its hull of competing phases."]}}